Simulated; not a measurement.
{"material": "amorphous Si₈₂Al₉Sr₉ oxide", "family": "silicate glasses and oxynitrides", "design": {"base": "Si", "second": "Sr", "second_percent": 9, "third": "Al", "third_percent": 9, "fourth": null, "fourth_percent": 0, "nitrogen": 0}, "nominal_atomic_percent": {"Al": 3.14, "O": 65.1, "Si": 28.62, "Sr": 3.14}, "method": "One cell of this glass, which learned potentials quenched from the melt and DFT then relaxed. One cell's values scatter about the glass's. Springs kept the hot anions from pairing. So fast a quench leaves more disorder than a real glass has, and the composition may really crystallise or unmix. VASP then calculated the cells in r²SCAN+rVV10 at one k-point, without spin. A cell counts as relaxed if no force is over 0.15 eV/Å. A learned potential proposes how the ions follow a strain or a field, and directions in which it slides are pinned. That can leave one cell's modulus a fifth too high. The moduli are Voigt's averages, an upper bound. Neighbours are counted within 1.32 times the cation's usual distance to its three nearest anions, and their means are over the cations. The mean bond length averages each kind of bond's median. The formation energy is from the elements' crystals and molecules, whose runs had their own cutoff and k-meshes, with no correction. The electrons' responses are plain r²SCAN's. The spectrum is of independent electrons on a finer mesh, with the empty bands raised by HSE06's shift. Tauc's line is fitted where α is 30,000 to 200,000 per cm, and no gap is given where it ends well below the cells' lowest transitions. The index is at 633 nm, from ε∞ in a finite field, with that spectrum's dispersion.", "check_against_measurements": {"summary": "Against measurements on dense films and bulk glasses of oxides and oxynitrides, this method's mean error, and its root-mean-square error in a change, were: density 1% low and 5% (45 cases); Young's modulus 18% low and 21% (29 cases); index 1% high and 3% (34 cases); dielectric constant κ 3% low and 37% (76 cases); Tauc gap 13% low and 23% (31 cases, and 1 with no value). Over amorphous materials of all sorts, they were 1% high and 2% for 50 bond lengths, and 1% high and 13% for 53 coordination numbers. No formation energy or thermal conductivity was compared.", "properties": {"density": {"bar": "met", "least_change_taken_as_resolved": "12%"}, "Young's modulus": {"bar": "missed, with an error in a change of 21% (23% among films), against a bar of 11% and 64% for predicting no change", "least_change_taken_as_resolved": "26%"}, "refractive index": {"bar": "missed, with an error in a change of 4.1% among films, against a bar of 3.5% and 19% for predicting no change", "least_change_taken_as_resolved": "7%"}, "dielectric constant κ": {"bar": "missed, with an error in a change of 37% (45% among films), against a bar of 15% and 90% for predicting no change", "least_change_taken_as_resolved": "57%"}, "Tauc gap": {"bar": "missed, with an error in a change of 23%, against a bar of 9% and 39% for predicting no change", "least_change_taken_as_resolved": "26%"}, "mean bond length": {"bar": "missed, with an error in a change of 2.7% among films, against a bar of 2% and 22% for predicting no change", "least_change_taken_as_resolved": "4%"}, "mean coordination number": {"bar": "missed, with an error in a change of 13% (15% among films), against a bar of 10% and 69% for predicting no change", "least_change_taken_as_resolved": "17%"}}}, "atoms_in_the_cell": {"Al": 2, "O": 65, "Si": 29, "Sr": 4}, "density_g_per_cm3": 2.525, "youngs_modulus_gpa": 51.193, "mean_coordination": 4.143, "mean_bond_length_angstrom": 1.77, "formation_energy_ev_per_atom": -3.011, "static_dielectric_constant": 4.917, "refractive_index": 1.507, "tauc_gap_ev": 6.779, "bulk_modulus_gpa": 28.96, "shear_modulus_gpa": 21.235, "electronic_dielectric_constant": 2.243, "hse06_gap_between_levels_at_gamma_ev": 5.193, "failures": [], "structure_from_the_learned_potential": {"cubic_cell_side_angstrom": 11.473, "positions_angstrom": {"Al": [[5.837, 9.346, 8.868], [10.081, 1.494, 1.88]], "O": [[7.508, 3.286, 7.315], [10.853, 0.948, 0.382], [2.358, 8.22, 11.02], [3.05, 10.653, 9.917], [2.639, 1.823, 4.956], [1.719, 10.828, 5.477], [10.837, 2.029, 5.004], [5.15, 9.217, 10.506], [10.702, 4.59, 7.076], [8.652, 1.227, 6.242], [8.558, 2.303, 2.219], [7.545, 3.74, 11.269], [5.837, 10.55, 7.669], [3.314, 2.108, 0.934], [1.823, 6.666, 1.779], [9.221, 8.041, 10.748], [0.078, 6.992, 11.342], [6.152, 0.151, 11.274], [1.048, 3.891, 4.333], [11.386, 6.945, 3.61], [1.938, 8.756, 3.231], [5.9, 5.407, 7.326], [3.07, 11.169, 3.35], [7.368, 9.61, 9.809], [6.262, 5.956, 0.411], [2.423, 5.599, 10.976], [9.58, 9.077, 8.398], [2.359, 10.306, 1.066], [9.597, 3.425, 9.502], [11.358, 2.55, 2.436], [3.266, 4.346, 5.589], [1.736, 5.911, 6.992], [5.335, 3.572, 1.124], [5.196, 1.609, 2.899], [9.516, 5.457, 11.116], [6.042, 1.433, 6.403], [9.557, 10.732, 10.374], [3.39, 3.593, 3.074], [0.495, 10.844, 2.964], [10.793, 2.045, 7.676], [1.464, 11.36, 7.962], [9.507, 0.055, 2.737], [4.112, 6.846, 6.183], [7.483, 2.946, 4.623], [4.254, 11.264, 5.668], [10.779, 11.276, 6.405], [6.791, 7.531, 5.945], [9.605, 7.049, 1.693], [7.824, 5.241, 9.056], [9.571, 7.844, 6.232], [0.391, 9.063, 6.99], [8.329, 5.559, 6.417], [9.748, 4.075, 3.805], [5.463, 7.777, 8.246], [9.914, 9.044, 3.481], [2.31, 1.748, 9.784], [0.546, 4.346, 8.985], [0.649, 10.322, 10.56], [7.42, 4.576, 2.452], [4.008, 0.851, 8.103], [10.613, 9.809, 1.076], [2.305, 6.487, 4.415], [6.932, 9.537, 1.176], [8.673, 6.842, 4.103], [11.143, 6.911, 8.223]], "Si": [[2.854, 5.898, 5.799], [9.888, 7.441, 3.218], [1.655, 6.817, 0.156], [8.971, 9.335, 9.851], [7.397, 2.234, 6.08], [11.127, 3.189, 3.904], [2.938, 0.233, 4.861], [2.143, 9.852, 11.006], [10.717, 3.504, 8.33], [2.614, 0.454, 8.941], [5.565, 6.938, 6.872], [2.608, 3.372, 4.456], [10.556, 8.224, 7.453], [10.26, 1.311, 6.316], [6.345, 10.038, 11.295], [10.485, 10.272, 2.627], [8.287, 3.496, 3.283], [4.312, 2.628, 2.087], [10.83, 10.891, 11.344], [1.968, 10.252, 2.629], [5.058, 0.276, 6.973], [0.745, 10.626, 6.728], [1.476, 7.211, 3.255], [8.588, 4.466, 10.269], [9.97, 6.921, 0.141], [0.394, 5.529, 7.788], [7.41, 4.866, 7.538], [8.322, 6.982, 5.666], [6.64, 4.553, 0.998]], "Sr": [[1.397, 3.123, 0.021], [4.615, 6.771, 10.54], [4.837, 1.918, 10.585], [6.928, 0.185, 2.36]]}}, "structure_relaxed_by_dft": {"cubic_cell_side_angstrom": 11.41, "positions_angstrom": {"Al": [[5.747, 9.339, 8.893], [10.05, 1.518, 1.863]], "O": [[7.466, 3.27, 7.3], [10.834, 0.958, 0.379], [2.342, 8.162, 10.927], [3.05, 10.571, 9.769], [2.624, 1.777, 4.929], [1.731, 10.696, 5.402], [10.736, 2.01, 4.947], [5.109, 9.185, 10.555], [10.589, 4.502, 7.028], [8.575, 1.193, 6.201], [8.533, 2.323, 2.217], [7.479, 3.676, 11.205], [5.79, 10.553, 7.706], [3.322, 2.038, 0.929], [1.734, 6.57, 1.728], [9.109, 7.965, 10.697], [0.061, 6.966, 11.187], [6.136, 0.171, 11.299], [1.038, 3.877, 4.387], [11.33, 6.883, 3.657], [1.918, 8.689, 3.125], [5.86, 5.404, 7.36], [3.124, 11.074, 3.302], [7.3, 9.575, 9.785], [6.3, 5.95, 0.36], [2.41, 5.541, 10.87], [9.546, 9.041, 8.383], [2.38, 10.275, 0.998], [9.548, 3.341, 9.473], [11.312, 2.595, 2.417], [3.295, 4.301, 5.561], [1.668, 5.85, 6.887], [5.255, 3.613, 1.104], [5.211, 1.682, 2.932], [9.474, 5.372, 11.111], [5.98, 1.455, 6.341], [9.479, 10.678, 10.361], [3.302, 3.567, 3.028], [0.546, 10.839, 2.925], [10.729, 1.962, 7.626], [1.432, 11.326, 7.861], [9.483, 0.072, 2.703], [4.058, 6.815, 6.19], [7.45, 2.975, 4.612], [4.246, 11.154, 5.648], [10.711, 11.159, 6.286], [6.722, 7.526, 5.952], [9.613, 7.015, 1.696], [7.845, 5.222, 9.013], [9.497, 7.823, 6.207], [0.411, 8.975, 6.969], [8.257, 5.535, 6.354], [9.698, 4.119, 3.792], [5.374, 7.784, 8.244], [9.928, 9.015, 3.483], [2.246, 1.728, 9.749], [0.549, 4.275, 8.91], [0.652, 10.269, 10.442], [7.358, 4.579, 2.436], [3.948, 0.921, 8.025], [10.626, 9.746, 1.067], [2.354, 6.43, 4.335], [6.995, 9.49, 1.223], [8.585, 6.86, 4.069], [11.039, 6.827, 8.18]], "Si": [[2.838, 5.849, 5.747], [9.852, 7.411, 3.225], [1.623, 6.757, 0.104], [8.897, 9.284, 9.821], [7.349, 2.236, 6.051], [11.06, 3.209, 3.9], [2.946, 0.189, 4.815], [2.149, 9.794, 10.886], [10.653, 3.417, 8.286], [2.57, 0.474, 8.856], [5.503, 6.929, 6.883], [2.592, 3.334, 4.448], [10.492, 8.166, 7.428], [10.186, 1.259, 6.253], [6.34, 9.993, 11.309], [10.477, 10.237, 2.611], [8.243, 3.521, 3.272], [4.287, 2.627, 2.077], [10.794, 10.838, 11.268], [1.997, 10.199, 2.563], [5.018, 0.304, 6.943], [0.743, 10.531, 6.648], [1.464, 7.144, 3.212], [8.552, 4.401, 10.231], [9.907, 6.865, 0.134], [0.354, 5.455, 7.718], [7.378, 4.854, 7.51], [8.245, 6.975, 5.636], [6.598, 4.539, 0.976]], "Sr": [[1.389, 3.098, 0.078], [4.587, 6.75, 10.52], [4.814, 1.903, 10.514], [6.914, 0.202, 2.414]]}}, "run_times": ["melt and quench on the learned potential PET-MAD-S 1.6 (with VASP's single points, to correct its pressure), 6 runs (98 to 103 atoms): 4,877 to 6,421 s each on 4 vCPUs (AMD EPYC).", "r²SCAN+rVV10 relaxation in VASP, 6 runs (98 to 103 atoms): 148 to 452 s each on 16 vCPUs (AMD EPYC, Intel Xeon).", "r²SCAN response to a field in VASP, 4 runs (98 to 103 atoms): 1,040 to 1,804 s each on 16 vCPUs (AMD EPYC).", "r²SCAN+rVV10 force constants in VASP, 4 runs (98 to 103 atoms): 420 to 1,014 s each on 16 vCPUs (AMD EPYC, Intel Xeon).", "r²SCAN+rVV10 elastic constants in VASP, 6 runs (98 to 103 atoms): 648 to 1,150 s each on 16 vCPUs (AMD EPYC, Intel Xeon).", "HSE06 levels in VASP, 4 runs (98 to 103 atoms): 115 to 216 s each on 16 vCPUs (AMD EPYC, Intel Xeon).", "r²SCAN optical spectrum in VASP, 4 runs (98 to 103 atoms): 339 to 743 s each on 16 vCPUs (AMD EPYC, Intel Xeon).", "r²SCAN response to a field in VASP (again, by damped steps, as the Born charges had missed their sum rule) (103 atoms): 2,386 s on 16 vCPUs (AMD EPYC)."]}